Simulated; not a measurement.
{"formula": "Sr3Rh2Ga9", "space_group": "Immm", "property": "Bader charges", "method": {"name": "r²SCAN, with Bader's analysis of the density", "program": "our DFT code", "known_error": "In our tests on over 100 crystals, our DFT code's and VASP's mean charges of an element differed by 0.01 e in the median, and by about 0.3 e at most, in perchlorates, where our DFT code's match a calculation with all the electrons."}, "notes": ["Sites are numbered by element in the order of the structure's list, and are given only where an element's atoms differ by 0.05 e or more.", "A Bader charge is not an oxidation state: in a salt it's usually smaller, and in an alloy it also counts how the atoms share the space.", "Our own script averages the atoms' charges, and gives any maximum of the density on a bond between two like atoms of a non-metal or metalloid to those atoms.", "Electrons between the atoms, as in an electride, count as an atom's unless the density has a maximum there."], "structure": {"cell": {"a": 4.322, "b": 10.314, "c": 12.743}, "sites": [["Sr", "2a", 0, 0, 0], ["Sr", "4i", 0, 0, 0.3144], ["Rh", "4h", 0, 0.2319, 0.5], ["Ga", "2d", 0.5, 0, 0.5], ["Ga", "8l", 0, 0.2844, 0.1159], ["Ga", "8l", 0, 0.3461, 0.3264]], "relaxed_in": "r²SCAN", "starting_structure": "a calculated one from the Alexandria database"}, "values": {"mean_charges_e": {"Sr": 1.34, "Rh": -0.95, "Ga": -0.24}, "charges_of_unlike_sites_e": {"Sr1": 1.38, "Sr2": 1.32, "Ga1": -0.29, "Ga2": -0.16, "Ga3": -0.3}, "mean_basin_volumes_Å3": {"Sr": 18.6, "Rh": 22.4, "Ga": 20.4}}, "ground_state": {"method": "r²SCAN", "program": "our DFT code", "energy_above_hull_meV_per_atom": 77, "magnetic_order": "none"}, "run_times": {"this_property": ["Our DFT code, r²SCAN single point with Bader charges (14 atoms, 324 k-points): 23 s on 16 vCPUs (Intel Xeon)."]}}